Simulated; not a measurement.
{"formula": "Cu5Zn2Al2", "space_group": "C2/m", "property": "orbital make-up of the electronic states", "method": {"name": "r²SCAN, with Löwdin's projections of the states", "program": "our DFT code", "known_error": "In our tests on 61 crystals, our DFT code and VASP agreed within 0.05 eV on a centre and 1 point on a share nine times in ten, but another choice of orbitals often changes a share by 10 to 60% of itself, and typically moves a centre by 0.1 eV, or by 0.3 for an early metal's d and 0.7 for a metal's p."}, "notes": ["Our DFT code projects the states on free atoms' orbitals, made orthogonal by Löwdin's method, and our own script averages over energy, so counts and shares are approximate.", "A shell's centre is the mean energy of the middle 80% of its filled states, over all its element's atoms, and its marks are the means around their 10% and 90% points. Its count includes its share of the bonds, so a formally empty shell has one too.", "In our tests against measurement (in arXiv:1505.05245 and arXiv:2007.11150), r²SCAN put the d states of Zn and Cd 1.6 to 3.2 eV too high.", "Energies are from the Fermi level, and states are counted down to −12 eV, or −17 for Zn 3d and Al 3p. A shell may have gaps between its marks, so its centre is a mean and needn't be a level. Weight in a distant band can pull a mark far out, and the centre too.", "Densities of states are of both spins, and are converged to about 5%, except beside narrow peaks and in dips. Those at the Fermi level are averaged over about 0.1 eV, so beside a steep edge they take in its tail."], "caution": "Some of these results are doubtful; see the notes after them.", "values": {"filled_shells": {"Cu 3d": {"electrons_per_atom": 9.8, "centre_eV": -3.74, "lower_mark_eV": -5.0, "upper_mark_eV": -2.7}, "Zn 3d": {"electrons_per_atom": 10.0, "centre_eV": -8.06, "lower_mark_eV": -8.4, "upper_mark_eV": -7.4}, "Al 3p": {"electrons_per_atom": 3.0, "centre_eV": -4.31, "lower_mark_eV": -8.3, "upper_mark_eV": -0.8}}, "states_at_the_fermi_level_per_eV_per_atom": 0.2, "mean_states_per_eV_per_atom_in_ranges_from_the_fermi_level": {"−1.5 to 0 eV": 0.26, "−0.3 to 0 eV": 0.2, "0 to 0.3 eV": 0.2, "0 to 1.5 eV": 0.22}, "shares_at_the_fermi_level_percent": {"Al 3p": 38, "Cu 3d": 17, "Zn 3d": 1, "the rest": 45}, "states_at_the_fermi_level_per_eV_per_atom_of_its_element": {"Cu 3d": 0.062, "Zn 3d": 0.008, "Al 3p": 0.34}}, "structure": {"cell": {"a": 8.685, "b": 3.38, "c": 8.112, "beta": 109.12}, "sites": [["Cu", "2a", 0, 0, 0], ["Cu", "4i", 0.3296, 0, 0.4447], ["Cu", "4i", 0.3375, 0, 0.1101], ["Zn", "4i", 0.0026, 0, 0.664], ["Al", "4i", 0.3302, 0, 0.7848]], "relaxed_in": "r²SCAN", "starting_structure": "a calculated one from the Alexandria database"}, "ground_state": {"method": "r²SCAN", "program": "our DFT code", "energy_above_hull_meV_per_atom": 32, "magnetic_order": "none"}, "notes_on_the_results": {"notes": ["Within 1.5 eV of the Fermi level the density of states, per eV and atom and averaged over about 0.1 eV, is highest (0.34) at −1.45 eV. Within 1.5 eV of the Fermi level it is lowest (0.18) at +0.70 eV.", "The rest of the states lies in shells that aren't named, such as most elements' outer s, or in no orbital, as between the atoms. At the Fermi level it is so large that the named shells are a poor description. Most metals' empty p shells aren't projected on, so their neighbours' counts and shares take in part of that weight.", "The remaining notes are on the crystal's structure and ground state.", "The crystal's relaxation moved far from the starting structure."]}, "run_times": {"this_property": ["Our DFT code, r²SCAN single point with density of states (9 atoms, 11×11×11 k-mesh, 21×21×21 k-mesh for the density of states): 64 s on 16 vCPUs (AMD EPYC)."]}}